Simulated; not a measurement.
{"title": "Ligand exchange on a hydrogen-ended face, on Si(111), with one H on each top Si atom: SiH₂(NEt₂)₂ binds at Si–H and loses NEt₂ as HNEt₂", "sort": "ligand exchange on a hydrogen-ended face", "process": "Steps of this sort occur in a precursor's half-cycle of atomic layer deposition. These molecules and this surface are one of many combinations that were calculated for comparison, and need not be a working process.", "equation": "Si–H* + SiH₂(NEt₂)₂ → Si–SiH₂(NEt₂)* + HNEt₂", "notation": "A star marks what is bound to the surface. NEt₂ is diethylamido.", "surface": "Si(111), with one H on each top Si atom", "molecules": ["SiH₂(NEt₂)₂, bis(diethylamino)silane (BDEAS)", "HNEt₂, diethylamine"], "series": [{"series": "on several surfaces: SiH₂(NEt₂)₂ binds at X–H and loses NEt₂ as HNEt₂", "what_changes": "the surface", "here": "Si(111), with one H on each top Si atom"}, {"series": "on Si(111), with one H on each top Si atom: SiH₂L₂ binds at Si–H and loses L as HL", "what_changes": "the ligand L", "here": "NEt₂"}], "method": {"slab": "The slab was cut from the bulk crystal, with 3 bilayers and an H-capped back. The lowest bilayer and its H are held. The cell has r²SCAN+rVV10's own lattice constants. For this record DFT relaxed all but the 27 held atoms of the slab's 72 (Si₅₄H₁₈), in a periodic cell of 11.53 by 11.53 Å at 120° (1.15 nm²) that is 30 Å high. Any DFT that went into making the slab beforehand, as for its lattice constants, was done in our DFT code, another plane-wave PAW code.", "dft": "Plane-wave PAW DFT in VASP 6.6.1, with a cutoff of 500 eV, a 2×2 mesh of k-points shifted from Γ by 0.5 and 0.5 of a step, Gaussian smearing of 0.01 eV and a dipole correction. Each gas is one molecule in a box, at the same cutoff. The PAW datasets are VASP's C_GW_new, H_GW, N_GW_new and Si, whose projectors are applied in real space on slabs. Structures were converged on r²SCAN+rVV10's own forces, to 0.03 eV/Å unless a doubt says otherwise, by our optimiser, in which a learned potential only chooses the next point. Each energy is then a single point from a fresh start, with its total moment held at a whole number. Where a closed shell on a slab had orbitals that polarise easily, or a narrow gap, a start with opposed moments was tried too, and a triplet if that won, if the gap was narrow or, in r²SCAN+rVV10, if one atom had filled and empty levels close together. A molecule with a small gap was tried at other total moments. Other methods began from r²SCAN+rVV10's moments, and on a slab kept an open shell's total. The lowest state is given, and that search can miss a lower one. The values in HSE06-D3(BJ), rev-vdW-DF2 and RPBE are such single points on r²SCAN+rVV10's structures, and not those methods' own minima or saddles. RPBE has no dispersion term, so can put a state that dispersion binds, as it does a large adsorbed molecule, far too high. Short launches in RPBE start each run, seed its spins, and print the charges of r²SCAN+rVV10's orbitals, which they then hold still. Their energies and forces, of which VASP can warn, aren't used.", "search": "Paths were searched with the potential PET-MAD (PET-MAD-S 1.6, learned from r²SCAN without spin), with D3(BJ) added. From 2 choices of reacting atoms it relaxed 264 poses with the bonds half made, tried to climb from 34 of them to saddles, and drove the bonds from 20 other starts, and found 50 paths, repeats included. A second learned potential made 159 further searches for saddles and relaxed 200 poses of the adsorbed gas. 5 of the lowest paths were then tried in DFT. The record gives one that runs downhill from the gas if there is one, and otherwise the lowest, preferring those without side reactions. Each saddle has a negative curvature in DFT, and was followed down on both sides. A lower path, or another reaction altogether, may exist. Any barrier between the gas and the path's start wasn't searched for in DFT.", "clusters": "A value “on a cluster” is the slab's in HSE06-D3(BJ), plus the named method's less HSE06-D3(BJ)'s on C8H32N2Si5, which is cut from each structure around the reacting atoms, with H on its 9 cut bonds. A gas is its own cluster. Those runs are PySCF's, all-electron and scalar-relativistic (X2C), with density fitting and no counterpoise correction. The functionals are in x2c-TZVPPall with added diffuse functions, and the VV10 and rVV10 terms are evaluated on densities that were converged without them. Whatever the cluster leaves out, such as most of a molecule's binding by dispersion, stays the hybrid's. As a test of the cut, the change from r²SCAN+rVV10 to HSE06-D3(BJ) in the barrier differs by 0.03 eV between cluster and slab, or 2% of that value. In six other cases, ωB97M-V's values on a cluster lay a mean 0.07 eV (6%) from its values on the whole slab in our DFT code, mostly binding more, and 0.19 eV (25%) for one adsorption.", "zero_point_terms": "They are harmonic, from the vibrations of 16 atoms at and around the reacting bonds, with all the others held. Each is for r²SCAN+rVV10's own states, and needn't suit a method whose value is between others. None is given for a value whose free molecule isn't wholly among those atoms. DFT's are from central differences of 0.03 Å, which soften the turning of an X–H, so that a free H₂'s or HF's reads up to about 200i cm⁻¹. "}, "known_errors": ["This sort of step hasn't been checked against measurements. Where 17 of our saddles' energies from the gas were set against experiments, mostly for small molecules on silicon and metals, r²SCAN+rVV10 was off by 0.38 eV on average (70% of their mean size), and too low in 16. On the same structures the error was 0.30 eV (55%) in rev-vdW-DF2, 0.28 eV (51%) in RPBE. These checks, and any counts of repeated searches, are from calculations in our DFT code, another code. On our DFT code's structures for 81 cases, VASP's barriers and energies differed from that code's by a mean 0.016 eV in r²SCAN+rVV10 (1.4% of their mean size), by 0.009 eV or less in HSE06-D3(BJ) and RPBE (under 1%), and by 0.031 eV in rev-vdW-DF2 (3%). In the 38 quickest of 64 cases that were repeated whole, r²SCAN+rVV10's values differed by a median 0.013 eV (1%). But three of those searches ended with another path or site, and had values up to fourfold, or 1.5 eV, apart.", "In 97 random steps of this kind, searched with one potential, a second search with twice the tries found a path more than 0.1 eV lower, or one with no barrier, in 16, where barriers averaged 0.9 eV. Three slower ones hadn't ended, and neither search can find a mechanism that wasn't among its routes.", "In our DFT code, a finer k-mesh moved barriers and reaction energies by under 0.01 eV on average (under 1%), and by 0.17 eV at most.", "Energies are electronic ones, extrapolated to no smearing, with no zero-point, thermal or entropy terms and no spin–orbit coupling. They hold for this slab and coverage, and the slab's size wasn't varied for this case."], "reacting_bonds": {"site_and_mechanism": "at a SiH bonded to three Si, with that group's own hydrogen", "bonds_to_form": ["H67–N78", "Si73–Si49"], "bonds_to_break": ["Si49–H67"], "bonds_free_to_break_or_stay": ["Si73–N78"]}, "outcome": "Three saddles were found on the path.", "values": [{"quantity": "barrier", "definition": "The energy of saddle 2 less that of the adsorbed complex. It's the path's largest rise from a minimum to a later saddle. The path itself starts 0.04 eV above the latter, and no barrier between those two was calculated.", "eV": {"r²SCAN+rVV10": 1.05, "HSE06-D3(BJ)": 0.96, "rev-vdW-DF2": 0.98, "RPBE": 1.06, "ωB97M-V on a cluster": 1.15}, "agreement": "The slab's 3 methods with dispersion span 0.09 eV, or 9% of r²SCAN+rVV10's value.", "zero_point_term_to_add_eV": {"r²SCAN+rVV10": 0.11}}, {"quantity": "saddle's energy from the gas", "definition": "The energy of saddle 2 less that of the reactants apart. It's negative where the saddle lies below the gas's level.", "eV": {"r²SCAN+rVV10": 0.5, "HSE06-D3(BJ)": 0.24, "rev-vdW-DF2": 0.38, "RPBE": 1.58, "ωB97M-V on a cluster": 0.46}, "agreement": "The slab's 3 methods with dispersion agree on the sign, and span 0.26 eV, or 52% of r²SCAN+rVV10's value. RPBE, without dispersion, has the same sign as r²SCAN+rVV10."}, {"quantity": "reverse barrier", "definition": "The energy of saddle 2 less that of the path's end. It's the largest such rise on the way back from the path's end.", "eV": {"r²SCAN+rVV10": 0.66, "HSE06-D3(BJ)": 0.68, "rev-vdW-DF2": 0.63, "RPBE": 0.68, "ωB97M-V on a cluster": 0.65}, "agreement": "The slab's 3 methods with dispersion span 0.05 eV, or 8% of r²SCAN+rVV10's value.", "zero_point_term_to_add_eV": {"r²SCAN+rVV10": 0.04}}, {"quantity": "largest rise", "definition": "Each method's own largest rise from one state to a later one, between the reactants and the products, among the states that it calculated. In r²SCAN+rVV10 it's from the adsorbed complex to saddle 2.", "eV": {"r²SCAN+rVV10": 1.05, "HSE06-D3(BJ)": 0.96, "rev-vdW-DF2": 0.98, "RPBE": 1.58, "ωB97M-V on a cluster": 1.15}, "agreement": "The slab's 3 methods with dispersion span 0.09 eV, or 9% of r²SCAN+rVV10's value.", "zero_point_term_to_add_eV": {"r²SCAN+rVV10": 0.11}}, {"quantity": "adsorption energy", "definition": "The energy of the adsorbed complex less that of the reactants apart. It's negative where the gas binds, before it reacts. Only places near the reacting sites were searched.", "eV": {"r²SCAN+rVV10": -0.55, "HSE06-D3(BJ)": -0.72, "rev-vdW-DF2": -0.6, "RPBE": 0.52, "ωB97M-V on a cluster": -0.69}, "agreement": "The slab's 3 methods with dispersion agree on the sign, and span 0.17 eV, or 31% of r²SCAN+rVV10's value. RPBE, without dispersion, has the opposite sign to r²SCAN+rVV10."}, {"quantity": "reaction energy", "definition": "The energy of the products apart less that of the reactants apart. It's negative where the step releases energy. The surface after was relaxed from this path's end, and may not be in its lowest form.", "eV": {"r²SCAN+rVV10": 0.22, "HSE06-D3(BJ)": -0.03, "rev-vdW-DF2": 0.13, "RPBE": 0.49, "ωB97M-V on a cluster": 0.2}, "agreement": "The slab's 3 methods with dispersion lie on both sides of zero, and span 0.25 eV, or 114% of r²SCAN+rVV10's value. RPBE, without dispersion, has the same sign as r²SCAN+rVV10."}, {"quantity": "reaction energy to the lowest product found", "definition": "The same equation's energy, to the lowest product of a separate search over sites and conformers, which a learned potential proposed and DFT relaxed. No path to that product was calculated. This case's series take this value. Its route or site, before it relaxed: at a SiH bonded to three Si, with that group's own hydrogen. In it Si49 is bonded to Si40, Si37, Si39 and Si73; Si73 is bonded to H74, H75, N93 and Si49.", "eV": {"r²SCAN+rVV10": 0.15, "HSE06-D3(BJ)": -0.08, "rev-vdW-DF2": 0.07, "RPBE": 0.41}, "agreement": "The slab's 3 methods with dispersion disagree on the sign, and span 0.23 eV, or 153% of r²SCAN+rVV10's value. RPBE, without dispersion, has the same sign as r²SCAN+rVV10."}, {"quantity": "reaction energy before anything leaves", "definition": "The energy of the path's end less that of the reactants apart.", "eV": {"r²SCAN+rVV10": -0.16, "HSE06-D3(BJ)": -0.44, "rev-vdW-DF2": -0.25, "RPBE": 0.9, "ωB97M-V on a cluster": -0.19}, "agreement": "The slab's 3 methods with dispersion agree on the sign, and span 0.28 eV, or 175% of r²SCAN+rVV10's value. RPBE, without dispersion, has the opposite sign to r²SCAN+rVV10."}, {"quantity": "desorption energy of what leaves", "definition": "The energy of the products apart less that of the path's end. It includes the surface's relaxation afterwards, and no barrier to it was searched for.", "eV": {"r²SCAN+rVV10": 0.37, "HSE06-D3(BJ)": 0.42, "rev-vdW-DF2": 0.38, "RPBE": -0.41, "ωB97M-V on a cluster": 0.4}, "agreement": "The slab's 3 methods with dispersion agree on the sign, and span 0.05 eV, or 14% of r²SCAN+rVV10's value. RPBE, without dispersion, has the opposite sign to r²SCAN+rVV10."}], "notes": ["No rate is given, since the barrier or the vibrations that were calculated don't support one.", "HSE06-D3(BJ)'s exact exchange is on VASP's coarser grid (PRECFOCK = Fast). "], "states": {"about": "All of these are r²SCAN+rVV10's, unless a key names another method. An atom's number is its place in the cell, and a bonded neighbour is any atom within about 1.3 times the sum of the covalent radii, which at a saddle can be a mere contact. Energies count from the surface before the step, with any arriving gas far away. An imaginary wavenumber is from DFT's curvature along a direction that the optimiser's model gave, so its size is roughly a lower limit. Stiff vibrations are the harmonic ones above 1300 cm⁻¹, of the atoms around the reacting bonds alone. A slab's gap and edges are those of the whole thin slab at its k-points, surface states and underside included, so they aren't the material's own. Those points omit Γ, so they can overstate even the slab's gap, and serve only to compare states. Where a molecule has no bound empty level, its LUMO is a state of its box. The dipole is the whole cell's, and is positive where its positive end is on top. Bader's charges are left out where their basins were doubtful, and on a slab with covalent bonds between like atoms, where their signs can mislead. Hirshfeld's are on another scale, and are usually several times smaller. ", "in_order": [{"state": "the surface before the step", "is": "a minimum", "lengths_Å": {"Si49–H67": 1.5}, "stiff_vibrations_per_cm": [2141], "bonded_neighbours_Å": {"Si49": "H67 1.50, Si40 2.35, Si37 2.35, Si39 2.35", "H67": "Si49 1.50"}, "hirshfeld_charges_e": {"Si49": 0.06, "H67": -0.07}, "gap_eV": {"r²SCAN+rVV10": 1.43, "HSE06-D3(BJ)": 1.85}, "band_edges_from_the_vacuum_eV": {"r²SCAN+rVV10": {"highest_filled": -5.05, "lowest_empty": -3.62}, "HSE06-D3(BJ)": {"highest_filled": -5.28, "lowest_empty": -3.43}}, "dipole_e_Å": 0.0}, {"state": "the arriving gas", "is": "a molecule of SiC₈H₂₂N₂", "lengths_Å": {"Si73–N78": 1.71}, "bonded_neighbours_Å": {"Si73": "H74 1.49, H75 1.49, N78 1.71, N93 1.71", "N78": "C79 1.46, C77 1.46, Si73 1.71"}, "hirshfeld_charges_e": {"Si73": 0.37, "N78": -0.18}, "homo_lumo_gap_eV": {"r²SCAN+rVV10": 4.8, "HSE06-D3(BJ)": 5.16}}, {"state": "the adsorbed complex", "is": "a minimum off the path, the lowest that was found with the gas whole, which may lie at another site", "energy_eV": -0.55, "lengths_Å": {"Si73–N78": 1.71, "Si73–H66": 2.74, "Si73–H67": 2.77}, "bonded_neighbours_Å": {"H66": "Si48 1.49", "H67": "Si49 1.49", "Si73": "H74 1.49, H75 1.49, N93 1.71, N78 1.71", "N78": "C79 1.46, C77 1.46, Si73 1.71"}, "hirshfeld_charges_e": {"H66": -0.06, "H67": -0.06, "Si73": 0.35, "N78": -0.17}, "gap_eV": {"r²SCAN+rVV10": 1.43, "HSE06-D3(BJ)": 1.85}, "dipole_e_Å": 0.25}, {"state": "the path's start", "is": "a minimum", "energy_eV": -0.51, "lengths_Å": {"H67–N78": 2.81, "Si73–Si49": 3.89, "Si49–H67": 1.49, "Si73–N78": 1.72}}, {"state": "saddle 1", "is": "a saddle", "energy_eV": 0.38, "lengths_Å": {"H67–N78": 1.22, "Si73–Si49": 3.58, "Si49–H67": 1.97, "Si73–N78": 1.82}, "angles_deg": {"Si49–H67–N78": 170, "Si73–N78–H67": 93, "H67–Si49–Si73": 34, "N78–Si73–Si49": 62}, "imaginary_wavenumber_per_cm": 460, "bonded_neighbours_Å": {"Si49": "Si37 2.34, Si40 2.35, Si39 2.37", "H67": "N78 1.22", "Si73": "H74 1.47, H75 1.47, N93 1.70, N78 1.82", "N78": "H67 1.22, C77 1.48, C79 1.48, Si73 1.82"}, "hirshfeld_charges_e": {"Si49": -0.07, "H67": 0.03, "Si73": 0.39, "N78": -0.09}, "gap_eV": {"r²SCAN+rVV10": 1.42, "HSE06-D3(BJ)": 1.84}, "dipole_e_Å": 1.18}, {"state": "intermediate 1", "is": "a minimum", "energy_eV": 0.37, "lengths_Å": {"H67–N78": 1.13, "Si73–Si49": 3.53, "Si49–H67": 2.12, "Si73–N78": 1.85}}, {"state": "saddle 2", "is": "a saddle", "energy_eV": 0.5, "lengths_Å": {"H67–N78": 1.04, "Si73–Si49": 2.91, "Si49–H67": 2.49, "Si73–N78": 1.92}, "angles_deg": {"Si49–H67–N78": 132, "Si73–N78–H67": 96, "H67–Si49–Si73": 49, "N78–Si73–Si49": 83}, "bonded_neighbours_Å": {"Si49": "Si37 2.35, Si40 2.35, Si39 2.36, Si73 2.91", "H67": "N78 1.04", "Si73": "H75 1.47, H74 1.47, N93 1.73, N78 1.92, Si49 2.91", "N78": "H67 1.04, C79 1.49, C77 1.50, Si73 1.92"}, "hirshfeld_charges_e": {"Si49": -0.1, "H67": 0.1, "Si73": 0.34, "N78": -0.05}, "gap_eV": {"r²SCAN+rVV10": 1.42, "HSE06-D3(BJ)": 1.84}, "dipole_e_Å": 1.16}, {"state": "intermediate 2", "is": "a minimum", "energy_eV": 0.11, "lengths_Å": {"H67–N78": 1.03, "Si73–Si49": 2.47, "Si49–H67": 3.29, "Si73–N78": 2.06}}, {"state": "saddle 3", "is": "a saddle", "energy_eV": 0.24, "lengths_Å": {"H67–N78": 1.02, "Si73–Si49": 2.43, "Si49–H67": 3.83, "Si73–N78": 2.74}, "angles_deg": {"Si49–H67–N78": 104, "Si73–N78–H67": 95, "H67–Si49–Si73": 51, "N78–Si73–Si49": 108}, "bonded_neighbours_Å": {"Si49": "Si39 2.35, Si40 2.35, Si37 2.37, Si73 2.43", "H67": "N78 1.02", "Si73": "H75 1.49, H74 1.49, N93 1.73, Si49 2.43", "N78": "H67 1.02, C79 1.46, C77 1.46"}, "hirshfeld_charges_e": {"Si49": -0.01, "H67": 0.08, "Si73": 0.28, "N78": -0.12}, "gap_eV": {"r²SCAN+rVV10": 1.42, "HSE06-D3(BJ)": 1.85}, "dipole_e_Å": 0.41}, {"state": "the path's end", "is": "a minimum", "energy_eV": -0.16, "lengths_Å": {"H67–N78": 1.02, "Si73–Si49": 2.36, "Si49–H67": 4.81, "Si73–N78": 4.09}, "bonded_neighbours_Å": {"Si49": "Si39 2.35, Si40 2.35, Si37 2.36, Si73 2.36", "H67": "N78 1.02", "Si73": "H74 1.49, H75 1.50, N93 1.71, Si49 2.36", "N78": "H67 1.02, C77 1.46, C79 1.46"}, "hirshfeld_charges_e": {"Si49": 0.0, "H67": 0.08, "Si73": 0.27, "N78": -0.17}, "gap_eV": {"r²SCAN+rVV10": 1.43, "HSE06-D3(BJ)": 1.85}, "dipole_e_Å": 0.12}, {"state": "the surface after the step", "is": "a minimum", "lengths_Å": {"Si73–Si49": 2.36}, "stiff_vibrations_per_cm": [2140, 2197], "bonded_neighbours_Å": {"Si49": "Si39 2.35, Si40 2.35, Si37 2.36, Si73 2.36", "Si73": "H74 1.49, H75 1.49, N93 1.72, Si49 2.36"}, "hirshfeld_charges_e": {"Si49": -0.01, "Si73": 0.27}, "gap_eV": {"r²SCAN+rVV10": 1.43, "HSE06-D3(BJ)": 1.85}, "band_edges_from_the_vacuum_eV": {"r²SCAN+rVV10": {"highest_filled": -4.67, "lowest_empty": -3.25}, "HSE06-D3(BJ)": {"highest_filled": -4.92, "lowest_empty": -3.07}}, "dipole_e_Å": 0.25}, {"state": "the leaving gas", "is": "a molecule of C₄H₁₁N", "lengths_Å": {"H67–N78": 1.02}, "bonded_neighbours_Å": {"H67": "N78 1.02", "N78": "H67 1.02, C77 1.46, C79 1.46"}, "hirshfeld_charges_e": {"H67": 0.1, "N78": -0.17}, "homo_lumo_gap_eV": {"r²SCAN+rVV10": 5.11, "HSE06-D3(BJ)": 5.56}}]}, "structures": {"about": "Positions in Å of the reacting groups and the atoms that hold them, with the vacuum along +z. The slab is periodic in its plane, so two bonded atoms may be printed a cell apart. The minima and saddles are r²SCAN+rVV10's.", "the path's start": "Si37 5.76 5.55 13.75; Si39 7.69 2.22 13.81; Si40 9.61 5.55 13.76; Si49 7.68 4.46 14.52; H67 7.65 4.55 16.01; Si73 8.53 2.80 17.93; H74 7.66 2.09 16.96; H75 9.64 3.50 17.23; C76 5.04 3.87 19.43; C77 6.05 4.02 18.30; N78 7.43 3.85 18.72; C79 7.94 4.82 19.69; C80 7.92 6.26 19.18; H81 5.17 2.91 19.94; H82 5.14 4.67 20.18; H83 4.02 3.92 19.04; H84 5.84 3.27 17.53; H85 5.90 5.00 17.81; H86 7.39 4.75 20.63; H87 8.97 4.54 19.93; H88 6.90 6.62 19.02; H89 8.46 6.35 18.23; H90 8.40 6.93 19.91; C91 8.13 -0.46 19.03; C92 8.59 0.79 19.79; N93 9.36 1.73 18.98; C94 10.80 1.69 19.14; C95 11.46 0.37 18.75; H96 8.98 -1.01 18.63; H97 7.49 -0.18 18.19; H98 7.56 -1.13 19.68; H99 7.70 1.30 20.19; H100 9.19 0.50 20.66; H101 11.23 2.49 18.53; H102 11.06 1.92 20.19; H103 11.11 -0.46 19.39; H104 11.23 0.11 17.71; H105 12.54 0.44 18.86", "saddle 1": "Si37 5.81 5.52 13.76; Si39 7.69 2.29 13.81; Si40 9.55 5.52 13.78; Si49 7.67 4.47 14.73; H67 7.68 4.50 16.70; Si73 8.67 2.74 17.71; H74 7.62 1.95 17.06; H75 9.83 3.19 16.93; C76 6.39 4.16 19.97; C77 6.43 4.30 18.46; N78 7.81 4.34 17.91; C79 8.66 5.47 18.36; C80 7.96 6.81 18.30; H81 6.92 3.26 20.30; H82 6.85 5.02 20.46; H83 5.36 4.10 20.31; H84 5.93 3.45 17.97; H85 5.91 5.20 18.13; H86 9.03 5.26 19.37; H87 9.52 5.48 17.69; H88 7.16 6.90 19.04; H89 7.54 6.99 17.31; H90 8.69 7.60 18.50; C91 8.57 -0.48 18.84; C92 8.45 0.79 19.66; N93 9.18 1.94 19.11; C94 10.49 2.23 19.71; C95 11.53 1.14 19.49; H96 9.62 -0.80 18.73; H97 8.17 -0.34 17.83; H98 8.01 -1.30 19.30; H99 7.39 1.05 19.75; H100 8.81 0.63 20.68; H101 10.86 3.17 19.27; H102 10.36 2.42 20.78; H103 11.24 0.21 19.98; H104 11.66 0.94 18.42; H105 12.49 1.45 19.90", "saddle 2": "Si37 5.82 5.51 13.75; Si39 7.68 2.29 13.78; Si40 9.56 5.51 13.77; Si49 7.68 4.45 14.71; H67 7.27 5.53 16.92; Si73 8.19 3.50 17.42; H74 7.00 2.72 17.05; H75 9.51 3.84 16.86; C76 6.36 4.93 20.12; C77 6.19 5.20 18.64; N78 7.48 5.22 17.89; C79 8.52 6.15 18.43; C80 8.03 7.58 18.56; H81 6.95 4.02 20.29; H82 6.86 5.76 20.64; H83 5.38 4.79 20.58; H84 5.58 4.43 18.17; H85 5.68 6.15 18.47; H86 8.86 5.75 19.39; H87 9.36 6.10 17.73; H88 7.26 7.70 19.31; H89 7.65 7.95 17.60; H90 8.87 8.22 18.84; C91 7.91 0.27 18.72; C92 7.82 1.61 19.44; N93 8.65 2.67 18.86; C94 9.94 2.90 19.49; C95 10.91 1.73 19.42; H96 8.94 -0.11 18.69; H97 7.58 0.37 17.68; H98 7.28 -0.47 19.21; H99 6.77 1.93 19.44; H100 8.10 1.50 20.50; H101 10.41 3.76 19.00; H102 9.79 3.19 20.55; H103 10.54 0.86 19.97; H104 11.08 1.43 18.38; H105 11.88 2.01 19.85", "saddle 3": "Si37 5.82 5.51 13.83; Si39 7.69 2.22 13.78; Si40 9.60 5.52 13.78; Si49 7.74 4.39 14.67; H67 6.91 7.25 17.09; Si73 7.95 4.44 17.10; H74 6.54 4.26 17.51; H75 8.93 5.56 17.19; C76 5.38 5.99 19.78; C77 5.50 6.68 18.43; N78 6.89 6.80 18.00; C79 7.80 7.53 18.88; C80 7.43 8.99 19.10; H81 5.94 5.05 19.78; H82 5.75 6.61 20.59; H83 4.33 5.76 19.98; H84 4.99 6.08 17.67; H85 4.98 7.65 18.46; H86 7.85 7.00 19.84; H87 8.80 7.46 18.43; H88 6.48 9.10 19.62; H89 7.36 9.52 18.15; H90 8.19 9.50 19.70; C91 8.01 0.80 18.20; C92 7.99 2.22 18.77; N93 8.75 3.22 18.04; C94 10.12 3.44 18.51; C95 11.11 2.32 18.25; H96 9.01 0.38 18.16; H97 7.60 0.79 17.19; H98 7.39 0.15 18.82; H99 6.95 2.55 18.83; H100 8.37 2.20 19.81; H101 10.49 4.36 18.05; H102 10.08 3.63 19.60; H103 10.84 1.40 18.78; H104 11.17 2.09 17.18; H105 12.11 2.62 18.59", "the path's end": "Si37 5.78 5.53 13.76; Si39 7.69 2.22 13.78; Si40 9.60 5.54 13.78; Si49 7.70 4.42 14.59; H67 5.89 7.03 18.21; Si73 7.42 4.59 16.93; H74 6.01 4.20 17.19; H75 7.56 6.06 17.19; C76 2.76 7.56 19.07; C77 3.93 7.59 18.10; N78 5.20 7.47 18.81; C79 5.75 8.73 19.30; C80 6.37 9.63 18.24; H81 2.75 6.63 19.63; H82 2.82 8.38 19.79; H83 1.81 7.67 18.54; H84 3.85 6.73 17.42; H85 3.87 8.49 17.47; H86 4.94 9.26 19.82; H87 6.50 8.50 20.06; H88 5.64 9.92 17.47; H89 7.19 9.12 17.74; H90 6.76 10.55 18.67; C91 8.01 1.27 18.54; C92 7.83 2.73 18.94; N93 8.40 3.69 18.00; C94 9.73 4.21 18.34; C95 10.82 3.16 18.40; H96 9.06 0.99 18.46; H97 7.54 1.08 17.58; H98 7.53 0.61 19.28; H99 6.76 2.93 19.06; H100 8.29 2.90 19.93; H101 10.00 4.97 17.59; H102 9.68 4.74 19.30; H103 10.64 2.44 19.20; H104 10.89 2.60 17.46; H105 11.79 3.63 18.58"}, "run_times": ["search for the step's paths with the learned potential PET-MAD and D3(BJ) (105 atoms): 4,751 s on 16 vCPUs (AMD EPYC).", "first guesses at the step's saddles with the learned potential PET-MAD and D3(BJ) (105 atoms): 365 s on 16 vCPUs (AMD EPYC).", "searches for saddles and their ends with a learned potential, and not DFT, 3 runs (105 atoms): 21 to 215 s each on one shared H100.", "relaxations with a learned potential, and not DFT, 2 runs (89 to 105 atoms): 21 to 41 s each on one shared H100.", "checks of the proposed structures with the learned potential PET-MAD and D3(BJ), 2 runs (105 atoms): 82 to 267 s each on 8 vCPUs (AMD EPYC).", "search for the lowest product with the learned potential PET-MAD and D3(BJ) (105 atoms): 367 s on 16 vCPUs (Intel Xeon).", "single points of a molecule or a capped cluster in HSE06-D3(BJ), ωB97M-V, r²SCAN+rVV10, in a triple-zeta basis, in PySCF, 3 runs (14 to 31 atoms): 47 to 321 s each on 8 vCPUs (AMD EPYC).", "single points of a molecule or a capped cluster in HSE06-D3(BJ), ωB97M-V, r²SCAN+rVV10, in a triple-zeta basis, in PySCF, 6 runs (33 to 47 atoms): 239 to 646 s each on 16 vCPUs (AMD EPYC)."]}